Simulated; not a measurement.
{"formula": "TiCuSiP", "space_group": "P4/nmm", "property": "electric field gradients and quadrupole couplings", "method": {"name": "r²SCAN", "program": "dft", "known_error": "In our tests on 74 crystals, 83 quadrupole couplings of various elements lay typically 10% from the measured ones, and within 25% four times in five, though small ones can be far off."}, "notes": ["The gradients are for atoms at rest. Vzz is the tensor's principal value of largest size. A coupling is the size of eQVzz/h, for the isotope's tabulated quadrupole moment Q (Stone, IAEA, INDC(NDS)-0833, 2021)."], "caution": "Some of these results are doubtful; see the notes after them.", "values": {"sites": {"Ti": {"Vzz_1e21_V_per_m2": 0.2, "asymmetry": 0.0, "isotope": "49Ti", "quadrupole_coupling_size_MHz": 1.2, "highest_NQR_line_MHz": 0.257}, "Cu": {"Vzz_1e21_V_per_m2": 2.2, "asymmetry": 0.0, "Vzz_axis": "along c", "isotope": "63Cu", "quadrupole_coupling_size_MHz": 11.7, "highest_NQR_line_MHz": 5.86}, "Si": {"Vzz_1e21_V_per_m2": -3.28, "asymmetry": 0.0}, "P": {"Vzz_1e21_V_per_m2": 4.41, "asymmetry": 0.0}}}, "structure": {"origin_choice": 2, "cell": {"a": 3.47, "c": 9.051}, "sites": [["Ti", "2c", 0.25, 0.25, 0.2762], ["Cu", "2a", 0.75, 0.25, 0], ["Si", "2b", 0.75, 0.25, 0.5], ["P", "2c", 0.25, 0.25, 0.8174]], "relaxed_in": "r²SCAN", "starting_structure": "a calculated one from the Alexandria database"}, "ground_state": {"method": "r²SCAN", "program": "dft", "energy_above_hull_meV_per_atom": 70, "magnetic_order": "none"}, "notes_on_the_results": {"notes": ["By Löwdin's projections, Cu's d orbitals hold 9.72 electrons, and dxy + dx²−y² − (dxz + dyz)/2 − dz² is +0.03, with z along the axis of Vzz. These counts move charge from anions to cations, so they compare only between sites with like neighbours, and to about 0.03 electron. A positive imbalance makes Vzz more positive, but uneven p orbitals, which aren't counted, often outweigh it.", "At Ti, Si and P, a coarser mesh of k-points may change the gradient by up to a quarter, or by 0.04 × 10²¹ V/m² where it is small."]}, "run_times": {"this_property": ["r²SCAN single point with electric field gradients (8 atoms, 3,468 k-points): 14 s on 16 vCPUs (Intel Xeon).", "r²SCAN single point with electric field gradients (8 atoms, 1,620 k-points): 20 s on 4 vCPUs (Intel Xeon).", "r²SCAN single point (8 atoms, 784 k-points): 17 s on 4 vCPUs (Intel Xeon).", "Together these used 6.2 vCPU-minutes."]}}